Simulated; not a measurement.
{"formula": "LaPaTe4", "space_group": "P2_1/m", "property": "band gap", "method": {"name": "HSE06, without phonons or spin–orbit coupling", "program": "dft", "known_error": "In our tests HSE06 left no gap in two magnets that are measured to have one of about 1 eV or more."}, "notes": ["The calculation keeps the crystal's symmetry, so it could miss a gap that needs orbitals or charges to order, or atoms to pair.", "The remaining notes are on the crystal's structure and ground state.", "Few compounds of Pa have been made, so a missing competing phase is likelier than usual.", "A partly filled 5f shell has several states in r²SCAN, and a calculation can end in one that is up to 0.1 eV per atom above the lowest, with another gap and another ranking of the magnetic orders. In our tests, r²SCAN's volumes for metals with moments on uranium, plutonium or americium ran from 6% too small to 15% too large.", "The ground state's moments on protactinium are the spins alone, without the orbital moments that spin–orbit coupling brings. The real moments on protactinium, and their order, may be quite different, and in many such metals they vanish.", "DFT can miss strong correlation in the 5f bands of protactinium, so the real states at the Fermi level may be quite different.", "r²SCAN+rVV10 can give a metal moments that are too large, or that the real one lacks, and can choose the wrong order."], "caution": "The crystal's structure or ground state is in some doubt; see the notes after the results.", "structure": {"cell": {"a": 7.347, "b": 6.229, "c": 8.886, "beta": 107.57}, "sites": [["La", "2e", 0.2384, 0.25, 0.4343], ["Pa", "2e", 0.2348, 0.25, 0.9338], ["Te", "2e", 0.9175, 0.25, 0.0966], ["Te", "2e", 0.9222, 0.25, 0.6141], ["Te", "4f", 0.4971, 0.5012, 0.7618]], "relaxed_in": "r²SCAN+rVV10", "starting_structure": "a calculated one from the Alexandria database"}, "values": {"band_gap_eV": 0.0}, "ground_state": {"method": "r²SCAN+rVV10", "program": "dft", "energy_above_hull_meV_per_atom": 32, "band_gap_eV": 0.0, "band_gap_with_spin_orbit_eV": 0.0, "magnetic_order": "antiferromagnetic", "kind_of_order_is_decided_in_this_method": false}, "notes_on_the_results": {"notes": ["The remaining notes are on the crystal's structure and ground state.", "The magnetic order is undecided, since the lowest states are too close to rank with confidence.", "Spin–orbit coupling takes the ground state's density of states at the Fermi level from 0.23 to 0.35 per eV per atom."]}, "run_times": {"this_property": ["HSE06 single point with band energies, 2 runs (24 atoms, 18 k-points, bands at 13 k-points, spin-polarised): 44 to 66 min each on 32 vCPUs (Intel Xeon).", "PBEsol+U single point, 3 runs (24 atoms, 4 k-points, spin-polarised): 66 s to 21 min each on 4 vCPUs (Intel Xeon), summing to 24 min.", "PBEsol+U search for the lowest filling of the orbitals (24 atoms, 4 k-points, spin-polarised, light settings): 6.3 min on 4 vCPUs (Intel Xeon).", "Together these used 61 vCPU-hours."]}}